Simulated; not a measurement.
{"formula": "Ba2Pt3Zn5", "space_group": "Ibam", "property": "Bader charges", "method": {"name": "r²SCAN, with Bader's analysis of the density", "program": "our DFT code", "known_error": "In our tests on over 100 crystals, our DFT code's and VASP's mean charges of an element differed by 0.01 e in the median, and by about 0.3 e at most, in perchlorates, where our DFT code's match a calculation with all the electrons."}, "notes": ["Sites are numbered by element in the order of the structure's list, and are given only where an element's atoms differ by 0.05 e or more.", "A Bader charge is not an oxidation state: in a salt it's usually smaller, and in an alloy it also counts how the atoms share the space.", "Our own script averages the atoms' charges, and gives any maximum of the density on a bond between two like atoms of a non-metal or metalloid to those atoms.", "Electrons between the atoms, as in an electride, count as an atom's unless the density has a maximum there.", "The values leave out spin–orbit coupling."], "values": {"mean_charges_e": {"Ba": 1.29, "Pt": -1.16, "Zn": 0.18}, "charges_of_unlike_sites_e": {"Pt1": -0.99, "Pt2": -1.25, "Zn1": 0.37, "Zn2": 0.14, "Zn3": 0.13}, "mean_basin_volumes_Å3": {"Ba": 24.6, "Pt": 26.6, "Zn": 16.3}}, "structure": {"cell": {"a": 10.49, "b": 12.947, "c": 6.196}, "sites": [["Ba", "8j", 0.2377, 0.1242, 0], ["Pt", "4a", 0, 0, 0.25], ["Pt", "8j", 0.1361, 0.3803, 0], ["Zn", "4b", 0.5, 0, 0.25], ["Zn", "8g", 0, 0.2682, 0.25], ["Zn", "8j", 0.1149, 0.8726, 0]], "relaxed_in": "r²SCAN", "starting_structure": "a calculated one from the Alexandria database"}, "ground_state": {"method": "r²SCAN", "program": "our DFT code", "energy_above_hull_meV_per_atom": 44, "magnetic_order": "none"}, "notes_on_the_results": {"notes": ["The remaining notes are on the crystal's structure and ground state.", "The crystal's relaxation began in space group C2/c with 20 atoms in the primitive cell, and ended within 0.03 Å of the higher symmetry of space group Ibam."]}, "run_times": {"this_property": ["Our DFT code, r²SCAN single point with Bader charges (20 atoms, 245 k-points): 71 s on 16 vCPUs (Intel Xeon)."]}}